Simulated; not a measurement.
{"formula": "Ca2VO4", "space_group": "I-42d", "property": "piezoelectric response", "method": {"name": "r²SCAN+U (U = 1 eV on V), from the Berry phases and stresses of strained cells, the Born charges and the vibrations at Γ, at 0 K, with those charges from Berry phases, and with the electronic permittivity in HSE06, in its magnetic order", "program": "dft", "known_error": "In our tests of r²SCAN on three crystals like wurtzite, d₃₃ was 2 to 20% from the measured one, and a soft crystal's coefficients, or those whose electrons' and atoms' parts largely cancel, can be much further off; none of those tests was on a magnet."}, "notes": ["Perturbation theory here doesn't take r²SCAN with spin, so the electronic permittivity, on which k² and g rest in part, is HSE06's. In our tests HSE06's electronic permittivity was 5% below the measured one in MnO, and 7 to 25% below PBEsol+U's in four oxides.", "The coefficients are the independent ones of one domain, in Voigt's notation, with x along a and y in the plane of a and b. e is for a held strain, and d for a free crystal. Both change sign in the inverted crystal.", "The remaining notes are on the crystal's structure and ground state.", "r²SCAN+U can choose the wrong magnetic order, or give one to a crystal that really has none.", "A U can give moments to a compound with one d electron that really has none, as it does the metal SrVO₃, and VO₂, whose ions really pair."], "caution": "The crystal's structure or ground state is in some doubt; see the notes after the results.", "values": {"largest_longitudinal_e_C_per_m2": 0.12, "largest_longitudinal_d_pC_per_N": 2.6, "largest_shear_d_pC_per_N": 16.3, "size_of_hydrostatic_d_pC_per_N": 0.0, "largest_longitudinal_g_mV_m_per_N": 31.8, "largest_thickness_coupling_k2_percent": 0.1, "largest_shear_thickness_coupling_k2_percent": 1.3, "largest_clamped_film_e31f_C_per_m2": 0.42, "largest_harvesting_figure_GPa": 2.2, "e_C_per_m2": {"e14": -0.05, "e36": 0.42}, "d_pC_per_N": {"d14": -1.3, "d36": 16.3}, "elastic_constants_GPa": {"C11": 111, "C12": 63.7, "C13": 57.9, "C33": 137, "C44": 39.5, "C66": 25.6}}, "structure": {"cell": {"a": 7.751, "c": 6.94}, "sites": [["Ca", "8d", 0.2878, 0.25, 0.125], ["V", "4a", 0, 0, 0], ["O", "16e", 0.0411, 0.2053, 0.888]], "relaxed_in": "r²SCAN+U (U = 1 eV on V)", "starting_structure": "a calculated one from the Alexandria database"}, "ground_state": {"method": "r²SCAN+U", "program": "dft", "energy_above_hull_meV_per_atom": 56, "magnetic_order": "antiferromagnetic"}, "notes_on_the_results": {"notes": ["The longitudinal e is largest in size along (x, y, z) = (0.58, 0.58, 0.58), at +0.12 C/m². Of that, +0.12 comes from the electrons with the atoms held, and 0.00 from the atoms' shifts.", "A plate's most nearly longitudinal thickness vibration has a coupling k² of up to 0.1%, with the plate's normal along (x, y, z) = (0.59, 0.59, 0.56). Along it, the static permittivity with the cell held is 9.1, and the stiffness against stretching is 126 GPa. A shear thickness vibration's k² is up to 1.3%, with the normal along (x, y, z) = (0.74, 0.00, 0.67). Its motion is along (x, y, z) = (0.00, 1.00, 0.00), with an e of 0.18 C/m² in size and a stiffness at zero field of 31.9 GPa. The static permittivity along that normal is 9.1.", "In a film that its substrate holds in the plane, the transverse coefficient e₃₁,f, which is the charge on its faces for a stretch in the plane, is up to 0.42 C/m² in size, with the film's normal along c. With that normal, e₃₁,f is −0.42 C/m² for a stretch along (x, y, z) = (0.71, −0.71, 0.00), against +0.42 for one across that. Of the −0.42, −0.13 comes from the electrons with the atoms held, and −0.29 from the atoms' shifts, to which the vibration at 218 cm⁻¹ (78% O and 14% V, by kinetic energy) gives −0.56. The harvesting figure e₃₁,f²/ε is up to 2.2 GPa, with the normal along c, where the film's relative permittivity is 9.1.", "In size, the largest longitudinal d is 2.6 pC/N, along (x, y, z) = (0.58, 0.58, 0.58). The largest voltage coefficient g of a plate with electrodes on its faces, which is d over the free crystal's permittivity, both along its normal, is 31.8 mV m/N, along (x, y, z) = (0.58, 0.58, 0.57). The largest shear coefficient of any cut is 16.3 pC/N in size, with the field along c, and the shear in the plane normal to the field. The crystal isn't polar, so an equal pressure on all sides gives no polarisation.", "For comparison, the crystal was relaxed again and calculated wholly in PBEsol, with a U of 2.4 eV on V. Its volume there is 1.7% smaller. Its gap on the k-mesh is then 1.25 eV. That gives a largest longitudinal e of 0.12 C/m² and d of 2.7 pC/N. That relaxation, and any run in PBEsol with phonons or Berry phases, count in this record's times, but not in its values.", "The remaining notes are on the crystal's structure and ground state.", "Another structure of this formula, one built by analogy with a form of Ca₂MnO₄, in space group I4_1/acd, lies 44 meV per atom below the crystal."]}, "run_times": {"this_property": ["r²SCAN+U finite-difference Γ-point phonons with their ground state (14 atoms, 5×5×5 k-mesh, spin-polarised): 4.1 min on 16 vCPUs (AMD EPYC).", "r²SCAN+U single point with Berry-phase polarisation, 16 runs (14 atoms, spin-polarised): from 16 s to 1.7 min (both of those: 6×6×6 k-mesh) on 16 vCPUs, summing to 10 min.", "r²SCAN+U single point with Berry-phase polarisation (14 atoms, 5×5×5 k-mesh, spin-polarised): 23 s on 4 vCPUs (AMD EPYC).", "HSE06 single point (14 atoms, 45 k-points, spin-polarised): 1.7 min on 16 vCPUs (AMD EPYC).", "HSE06 DFPT permittivity and Born charges with their ground state (14 atoms, 45 k-points, further k-points of its own for the field's response, spin-polarised): 2.4 min on 32 vCPUs (AMD EPYC).", "PBEsol+U single point, 5 runs (14 atoms, spin-polarised): from 7 s (3×3×3 k-mesh, light settings) to 29 s (192 k-points) on 4 vCPUs, summing to 74 s.", "PBEsol+U search for the lowest filling of the orbitals, 2 runs (14 atoms, 3×3×3 k-mesh, spin-polarised, light settings): 7 to 34 s each on 4 vCPUs (AMD EPYC).", "PBEsol+U relaxation (14 atoms, 45 k-points, spin-polarised, 6 steps): 24 s on 4 vCPUs (AMD EPYC).", "PBEsol+U single point with band energies (14 atoms, 192 k-points, bands at 42 k-points, spin-polarised): 17 s on 16 vCPUs (AMD EPYC).", "PBEsol+U single point with band energies (14 atoms, 192 k-points, bands at 3 k-points, spin-polarised): 25 s on 4 vCPUs (AMD EPYC).", "PBEsol+U DFPT Γ-point phonons, permittivity and Born charges with their ground state (14 atoms, 5×5×5 k-mesh, further k-points of its own for the field's response, spin-polarised): 72 s on 16 vCPUs (AMD EPYC).", "PBEsol+U single point with Berry-phase polarisation, 3 runs (14 atoms, 5×5×5 k-mesh, spin-polarised): 18 to 37 s each on 4 vCPUs (AMD EPYC), summing to 89 s.", "PBEsol+U single point with Berry-phase polarisation, 2 runs (14 atoms, 5×5×5 k-mesh, spin-polarised): 17 to 22 s each on 16 vCPUs (AMD EPYC).", "Together these used 6.5 vCPU-hours."]}}